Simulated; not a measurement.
{"formula": "Mn2SbAs", "space_group": "P-6m2", "property": "electric field gradients and quadrupole couplings", "method": {"name": "r²SCAN", "program": "dft", "known_error": "In our tests on 74 crystals, none a known magnet or with a U, 83 quadrupole couplings lay typically 10% from the measured ones, but small ones can be far off, and in four salts with nearly degenerate d orbitals Fe's Mössbauer splittings were mostly 1.6 to 3 times too large."}, "notes": ["The gradients are for atoms at rest. Vzz is the tensor's principal value of largest size. A coupling is the size of eQVzz/h, for the isotope's tabulated quadrupole moment Q (Stone, IAEA, INDC(NDS)-0833, 2021).", "Spin–orbit coupling is left out, which can move the gradients at and beside Sb. In our tests it moved some heavy elements' by next to nothing, and Bi's in Bi₂Se₃ by over half.", "The gradients are those of the magnetic state, whose order, uneven filling of the orbitals or slight distortion can give a site a gradient or an asymmetry that the structure's symmetry forbids. Where it makes a site's atoms differ, the largest is given. An NQR line leaves out the hyperfine field of that order, which would split it.", "The remaining notes are on the crystal's structure and ground state.", "r²SCAN can give a metal moments that are too large, or that the real one lacks, and can choose the wrong order.", "r²SCAN's large moments on Mn made several metals' volumes over 5% too large in our tests."], "caution": "Some of these results are doubtful; see the notes after them.", "structure": {"cell": {"a": 3.926, "c": 5.88}, "sites": [["Mn", "2g", 0, 0, 0.2648], ["Sb", "1c", "1/3", "2/3", 0], ["As", "1f", "2/3", "1/3", 0.5]], "relaxed_in": "r²SCAN", "starting_structure": "a calculated one from the Materials Project"}, "values": {"sites": {"Mn": {"Vzz_1e21_V_per_m2": -2.2, "asymmetry": 0.0, "isotope": "55Mn", "quadrupole_coupling_size_MHz": 17.6, "highest_NQR_line_MHz": 5.27}, "Sb": {"Vzz_1e21_V_per_m2": 0.97, "asymmetry": 0.0, "isotope": "121Sb", "quadrupole_coupling_size_MHz": 12.8, "highest_NQR_line_MHz": 3.83}, "As": {"Vzz_1e21_V_per_m2": 2.56, "asymmetry": 0.0, "Vzz_axis": "along c", "isotope": "75As", "quadrupole_coupling_size_MHz": 19.3, "highest_NQR_line_MHz": 9.64}}}, "ground_state": {"method": "r²SCAN", "program": "dft", "energy_above_hull_meV_per_atom": 38, "magnetic_order": "ferromagnetic"}, "notes_on_the_results": {"notes": ["By Löwdin's projections, As's p orbital along the axis of Vzz holds 1.33 electrons, and the two across it 1.36 each on average. These counts move charge from anions to cations, so they compare only between sites with like neighbours, and to about 0.03 electron. In our tests an imbalance of under 0.2 electron followed the gradient poorly.", "At Mn and Sb, a coarser mesh of k-points may change the gradient by up to a quarter, or by 0.04 × 10²¹ V/m² where it is small."]}, "run_times": {"this_property": ["r²SCAN single point with electric field gradients, 2 runs (4 atoms, spin-polarised): 43 s (6,174 k-points) and 88 s (15,979 k-points) on 16 vCPUs (AMD EPYC).", "r²SCAN single point (4 atoms, 3,468 k-points, spin-polarised): 1.8 min on 4 vCPUs (AMD EPYC).", "Together these used 42 vCPU-minutes."]}}